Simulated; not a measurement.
{"formula": "C20H24N4O6", "space_group": "P-1", "property": "spin–orbit splittings at the band edges", "method": {"name": "r²SCAN with spin–orbit coupling", "program": "dft", "known_error": "In our tests on 11 semiconductors with no atom heavier than tellurium, r²SCAN's split-off energies were typically 5% under the measured ones (in Carrier and Wei, arXiv:cond-mat/0403409), while its gaps are usually too narrow, and its spin splittings have had only one test against measurement (Sakano et al., arXiv:1205.3005)."}, "notes": ["The bands, and so the gap, were made self-consistent with spin–orbit coupling, with no atom moved.", "The crystal has an inversion, which with time reversal keeps every level twofold, so no band's spins are split.", "Coordinates of k are in the reciprocal axes of the conventional cell.", "The remaining notes are on the crystal's structure and ground state.", "In a crystal of molecules, the gap in r²SCAN+rVV10 was typically 35 to 45% narrower than by G₀W₀ in our tests."], "values": {"r²SCAN_gap_without_the_coupling_eV": 3.41, "r²SCAN_gap_with_the_coupling_eV": 3.41, "valence_top_at": "Γ", "conduction_bottom_at": "zone-boundary point k = (0, 0, 0.5)", "valence_spin_splitting_meV": 0, "valence_spin_splitting_coefficient_α_eV_Å": 0, "conduction_spin_splitting_meV": 0, "conduction_spin_splitting_coefficient_α_eV_Å": 0}, "structure": {"cell": {"a": 4.99, "b": 6.818, "c": 14.5, "alpha": 79.43, "beta": 88.99, "gamma": 81.15}, "sites": [["C", "2i", 0.0287, 0.2428, 0.0845], ["C", "2i", 0.0674, 0.4329, 0.7161], ["C", "2i", 0.0922, 0.4309, 0.0253], ["C", "2i", 0.0714, 0.2409, 0.7681], ["C", "2i", 0.2541, 0.7619, 0.6846], ["C", "2i", 0.2583, 0.5484, 0.7361], ["C", "2i", 0.3356, 0.7868, 0.4231], ["C", "2i", 0.4156, 0.7707, 0.5238], ["C", "2i", 0.4401, 0.2685, 0.8549], ["C", "2i", 0.4472, 0.4635, 0.8071], ["H", "2i", 0.0786, 0.8526, 0.2423], ["H", "2i", 0.0849, 0.5064, 0.3383], ["H", "2i", 0.0171, 0.7908, 0.561], ["H", "2i", 0.0893, 0.8578, 0.7131], ["H", "2i", 0.1163, 0.8058, 0.4137], ["H", "2i", 0.2279, 0.9515, 0.8921], ["H", "2i", 0.3016, 0.4538, 0.0285], ["H", "2i", 0.4146, 0.9147, 0.3811], ["H", "2i", 0.4022, 0.45, 0.1755], ["H", "2i", 0.4139, 0.8027, 0.0898], ["H", "2i", 0.4444, 0.8132, 0.6972], ["H", "2i", 0.4295, 0.6504, 0.3987], ["O", "2i", 0.1839, 0.1522, 0.1485], ["O", "2i", 0.2008, 0.8123, 0.9358], ["O", "2i", 0.3438, 0.254, 0.451], ["N", "2i", 0.2096, 0.7849, 0.5844], ["N", "2i", 0.2544, 0.1591, 0.836]], "relaxed_in": "r²SCAN+rVV10", "starting_structure": "a measured one from the Crystallography Open Database"}, "ground_state": {"method": "r²SCAN+rVV10", "program": "dft", "energy_above_hull_meV_per_atom": 172, "magnetic_order": "none"}, "notes_on_the_results": {"notes": ["Without the coupling, neither edge is a threefold level that lies clear of the other bands, so no split-off energy is given.", "The remaining notes are on the crystal's structure and ground state.", "Its volume ends 6% smaller than in the measured structure from which it began. The calculation leaves out thermal and zero-point expansion."]}, "run_times": {"this_property": ["r²SCAN single point, 2 runs (54 atoms): 11 s (24 k-points) and 21 s (96 k-points) on 16 vCPUs (Intel Xeon).", "r²SCAN single point with band energies, 2 runs (54 atoms, 24 k-points): 11 s (bands at 82 k-points) and 16 s (bands at 29 k-points) on 16 vCPUs.", "r²SCAN+SOC single point with band energies (54 atoms, 24 k-points, with a search for the band edges over many further k-points): 29 s on 16 vCPUs (Intel Xeon).", "Together these used 23 vCPU-minutes."]}}